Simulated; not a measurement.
{"step": "Ru(C6H6)(chd)* + O* → Ru(cyclo[CH2CHCHCHCHCH])(C6H6)* + OH*", "abbreviations": {"chd": "1,3-cyclohexadiene, C6H8", "C6H6": "benzene, C6H6"}, "face": "Ru(10-11)", "about": "Part of a network of reactions for the thermal atomic layer deposition of Ru on itself. The slab was cut from the crystal at rev-vdW-DF2's lattice (a = 2.711, c = 4.276 Å), and is 6.5 Å thick, with its lowest 50% of atoms held. In rev-vdW-DF2 its surface energy is 10% above that of the lowest face that was tried, (0001). In rev-vdW-DF2's tests of this slab with Cl, CO and an adatom, a finer k-mesh than the energies' moved an energy of adsorption by up to 0.02 eV (1.0%), a wider cell (where the site was the same) by 0.008 eV (0.4%), and more held layers by 0.09 eV (4.8%), where the percentages are of those energies' mean size.", "method": "Plane-wave PAW DFT in our DFT code. rev-vdW-DF2 made the structures and vibrations, from starts that learned potentials proposed, and r²SCAN+rVV10, optB88-vdW and RPBE are single points on those structures. optB88-vdW is close kin to rev-vdW-DF2, so their agreement shows little, and RPBE has no dispersion, so it binds large fragments too weakly. A star marks what is adsorbed. Each fragment is alone in its cell on a clean face, where a film that grows is crowded and rough. Energies are electronic, with no zero-point energy unless they say so. The slab is Ru96, with its lowest 48 atoms held, in a cell of 1.59 nm² by 27.5 Å, with a dipole correction. Its k-mesh is 2×2 shifted for structures and 2×2 shifted for energies, which are extrapolated from a Gaussian smearing of 0.2 eV. Each energy had a search for lower electronic states. rev-vdW-DF2's also tested for a magnet, and the other methods have spin only where it found one. Wavenumbers are with the slab held still, so by the reduced mass the stretch of a bond to one of its atoms is too low, by up to about half where that atom is much the lighter. Reactants and products are each at their lowest found, and apart, from runs that aren't among those timed here. For a metal complex that any cycle doses, a whole silane, H2, O2, O3 and N2O, that is only among the forms in which it lands from the gas. Atoms count as bonded within 1.22 times the sum of their covalent radii plus 0.1 Å, and hollows of different stacking aren't told apart.", "search": "The learned potential PET-MAD began 18 scans and 40 guesses with the bonds half made, and refined the lowest, which it also tried at 24 other places. Another learned potential climbed from 32 copies of the lowest tops. DFT tried 4 of the lowest paths, and a lower one may exist. Moves between sites and conformers are taken to be faster than the step. One calculator jumped between all these structures, which is the likely cause of any warning on its trajectory's energy.", "known_errors": ["Against 15 barriers of small molecules on Ru, Rh, Ir and NiAl, derived from measurements (three are those of functionals that match molecular beams, one of them RPBE), the mean absolute error was 0.41 eV (46% of the mean size) in rev-vdW-DF2, 0.50 (55%) in r²SCAN+rVV10, 0.35 (39%) in optB88-vdW and 0.16 (18%) in RPBE. On average rev-vdW-DF2 put the 7 from the gas 0.56 eV (77%) too low, the 5 splittings on the surface 0.29 eV (31%) too low and the 3 recombinations 0.28 eV (22%) too high. In rev-vdW-DF2, 29 differences between them of over 0.2 eV (0.87 on average) were 58% off, and 86% had the right sign. So rev-vdW-DF2 missed our pass mark (0.2 eV and 25%, with differences under 50% off and 85% right in sign). RPBE met it. Trends between faces are barely tested. No measured case had a halogen, a precursor or a large ligand, or was on Mo or a silicide.", "In all 26 whole reactions that were checked against tabulated enthalpies (of metal halides, carbonyls and RuO₄), all four methods put the way from the gaseous precursor to the film too far uphill, by a mean 1.6 to 1.9 eV a molecule (47% to 57% of the mean size). Their spread doesn't show this error, and how it's shared among the steps is unknown.", "A random 162 steps were searched again on PET-MAD alone, about three times as hard and from another seed. In rev-vdW-DF2 its top was over 0.1 eV lower (about 14% of a typical barrier) in 24, and that much higher in 11. Only 10 of the lower ones were converged saddles that lead to the products, and those were at most 0.5 eV lower.", "As a test of the program alone, VASP made r²SCAN+rVV10 single points on the same structures for 1099 steps of smaller fragments without spin. Its barriers differed from our DFT code's by a mean 0.004 eV (0.6% of their mean size), and by at most 0.03."], "outcome": "The top is a saddle that was converged on DFT's forces, with a negative curvature along its mode. DFT relaxations from its two sides gave the structures before and after it. Those could stop at 0.05 eV/Å, so either may be a shelf and no true minimum.", "top_above_the_reactants_eV": {"r²SCAN+rVV10": 2.33, "optB88-vdW": 2.19, "RPBE": 2.68}, "reaction_energy_eV": {"rev-vdW-DF2": -2.98, "r²SCAN+rVV10": -3.31, "optB88-vdW": -2.83, "RPBE": -1.55, "range": "1.76 eV, 66% of their mean size (0.48 eV without RPBE)", "signs": "agree"}, "rates": {"about": "By transition-state theory, at kT/h over the highest in free energy of the top and the two sides, with no tunnelling, diffusion or count of equivalent paths. Where two fragments meet, a constant is per site, and is to be multiplied by both coverages. The adsorbate's atoms vibrate harmonically on a rigid slab, with imaginary modes and those under 50 cm⁻¹ raised to that, which understates the entropy of what is loosely bound.", "°C": [200, 300, 400], "forward": {"rev-vdW-DF2_zero_point_change_to_the_top_eV": -0.23, "rev-vdW-DF2_prefactor_over_the_top_at_300_°C_per_s": "2.4e+13", "log10_rate_constant_per_s": {"rev-vdW-DF2": [-8.0, -4.1, -1.4], "r²SCAN+rVV10": [-9.1, -5.1, -2.3], "optB88-vdW": [-7.6, -3.8, -1.2], "RPBE": [-12.9, -8.2, -4.9], "range": [5.3, 4.4, 3.7], "range_without_RPBE": [1.5, 1.3, 1.1]}}, "backward": {"rev-vdW-DF2_zero_point_change_to_the_top_eV": -0.09, "rev-vdW-DF2_prefactor_over_the_top_at_300_°C_per_s": "1.3e+14", "log10_rate_constant_per_s": {"rev-vdW-DF2": [-40.4, -30.8, -24.1], "r²SCAN+rVV10": [-45.1, -34.7, -27.4], "optB88-vdW": [-38.4, -29.2, -22.7], "RPBE": [-30.0, -22.3, -16.8], "range": [15.1, 12.4, 10.6], "range_without_RPBE": [6.7, 5.5, 4.7]}}}, "in_rev-vdW-DF2": {"apart": {"Ru(C6H6)(chd)*": "C to 1 Ru (×5)", "O*": "O to 3 Ru", "Ru(cyclo[CH2CHCHCHCHCH])(C6H6)*": "Ru to 5 Ru; C to 1 Ru (×9)", "OH*": "O to 3 Ru"}, "along_the_path": {"before": {"eV_against_the_top_on_the_structures_mesh": -2.1, "parting_C8–H9_Å": 1.1, "forming_H9–O28_Å": 4.64, "bonded": "C to 1 Ru (×5); C to 2 Ru; O to 3 Ru"}, "top": {"eV_against_the_top_on_the_structures_mesh": 0.0, "parting_C8–H9_Å": 1.41, "forming_H9–O28_Å": 1.23, "bonded": "C to 1 Ru (×4); C to 2 Ru (×2); O to 3 Ru"}, "after": {"eV_against_the_top_on_the_structures_mesh": -0.56, "parting_C8–H9_Å": 3.45, "forming_H9–O28_Å": 0.97, "bonded": "C to 1 Ru (×5); O to 3 Ru"}}, "at_the_top": {"bonds_to_the_slab_Å": {"C16–Ru(s)": [2.25], "C18–Ru(s)": [2.35, 2.52], "C20–Ru(s)": [2.37], "C22–Ru(s)": [2.25], "C24–Ru(s)": [2.42, 2.5], "C26–Ru(s)": [2.19], "O28–Ru(s)": [2.07, 2.09, 2.17]}, "own_bonds_Å": {"Ru1–C2": 2.06, "Ru1–C4": 2.15, "C2–C4": 1.45, "C4–C6": 1.43, "C6–C8": 1.41, "C8–C11": 1.52, "Ru1–C14": 2.18, "C2–C14": 1.43, "C11–C14": 1.52, "Ru1–C16": 2.36, "Ru1–C18": 2.17, "C16–C18": 1.47, "Ru1–C20": 2.12, "C18–C20": 1.48, "C20–C22": 1.48, "C22–C24": 1.46, "C16–C26": 1.47, "C24–C26": 1.45, "H9–O28": 1.23}, "bader_charge_e": -0.91, "bader_charges_e": {"Ru1": 0.52, "C2": -0.13, "C4": -0.1, "C6": -0.02, "C8": -0.14, "C11": 0.04, "C14": -0.09, "C16": -0.22, "C18": -0.2, "C20": -0.19, "C22": -0.15, "C24": -0.14, "C26": -0.12, "O28": -0.98}, "work_function_eV": {"clean": 5.2, "with_it": 4.02}, "d_band_centre_of_the_bonded_atoms_when_clean_eV": -1.38, "largest_move_of_a_slab_atom_Å": 0.1, "wavenumbers_cm-1": "1369i 35 47 57 77 91 95 113 125 173 198 246 254 266 308 312 338 355 385 392 428 460 495 529 532 543 546 577 616 694 744 750 765 777 801 817 827 837 838 851 856 888 892 916 936 947 958 968 976 1045 1063 1069 1095 1110 1124 1156 1174 1249 1258 1264 1272 1298 1325 1331 1347 1361 1366 1405 1413 1424 1505 2879 2886 2969 3024 3026 3034 3043 3050 3051 3059 3061 3065 3085"}}, "notes": ["Ru(C6H6)(chd)* is taken as it lands from the gas, with no full bond from its Ru to the slab. A form with one may be much lower, and may be the one in which it lands on another face.", "Whatever has over nine atoms other than H is in a wider cell than the rest. Each energy is taken against its own cell's clean slab."], "doubts": ["Some of these results are doubtful; see the notes after them."], "notes_on_the_results": {"doubts": ["Ru(cyclo[CH2CHCHCHCHCH])(C6H6)* has a ring that lies on the slab, and holds its Ru by only one carbon, so it's well on the way to splitting."]}, "run_times": ["a search for a fragment's poses with the learned potential PET-MAD (123 atoms): 1,108 s on 16 vCPUs (AMD EPYC).", "a search for a step's saddles with the learned potential PET-MAD (124 atoms): 2,884 s on 16 vCPUs (AMD EPYC).", "rev-vdW-DF2 search for a saddle and its ends in our DFT code, with the learned potential PET-MAD choosing the steps, 2 runs (124 atoms): 2,791 to 13,626 s each on 16 vCPUs (AMD EPYC, Intel Xeon).", "rev-vdW-DF2 relaxation of a slab in our DFT code (96 atoms): 107 s on 16 vCPUs (Intel Xeon).", "rev-vdW-DF2 single point on a slab in our DFT code, with a search for lower electronic states, 3 runs (96 to 124 atoms): 41 to 728 s each on 16 vCPUs (AMD EPYC).", "r²SCAN+rVV10 single point on a slab in our DFT code, with a search for lower electronic states, 2 runs (96 to 124 atoms): 284 to 637 s each on 16 vCPUs (AMD EPYC, Intel Xeon).", "optB88-vdW single point on a slab in our DFT code, with a search for lower electronic states, 2 runs (96 to 124 atoms): 58 to 146 s each on 16 vCPUs (AMD EPYC, Intel Xeon).", "RPBE single point on a slab in our DFT code, with a search for lower electronic states, 2 runs (96 to 124 atoms): 48 to 152 s each on 16 vCPUs (AMD EPYC, Intel Xeon).", "searches for saddles and their ends with a learned potential, and not DFT (124 atoms): 41 s on one shared H100.", "rev-vdW-DF2 force constants of an adsorbate by finite differences in our DFT code, 5 runs (124 atoms): 1,474 to 4,259 s each on 16 vCPUs (AMD EPYC, Intel Xeon)."]}